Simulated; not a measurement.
{"formula": "Ta4NbMo5", "space_group": "P4/mmm", "property": "electric field gradients and quadrupole couplings", "method": {"name": "r²SCAN", "program": "dft", "known_error": "In our tests on 74 crystals, 83 quadrupole couplings of various elements lay typically 10% from the measured ones, and within 25% four times in five, though small ones can be far off."}, "notes": ["Spin–orbit coupling is left out, which can move the gradients at and beside Ta. In our tests it moved some heavy elements' by next to nothing, and Bi's in Bi₂Se₃ by over half."], "caution": "Some of these results are doubtful; see the notes after them.", "structure": {"cell": {"a": 3.215, "c": 16.088}, "sites": [["Ta", "2g", 0, 0, 0.2002], ["Ta", "2g", 0, 0, 0.4], ["Nb", "1a", 0, 0, 0], ["Mo", "1d", 0.5, 0.5, 0.5], ["Mo", "2h", 0.5, 0.5, 0.0999], ["Mo", "2h", 0.5, 0.5, 0.3]], "relaxed_in": "r²SCAN", "starting_structure": "a calculated one from the Alexandria database"}, "values": {"sites": null}, "ground_state": {"method": "r²SCAN", "program": "dft", "energy_above_hull_meV_per_atom": 3, "magnetic_order": "none"}, "notes_on_the_results": {"notes": ["The gradients are for atoms at rest. Vzz is the tensor's principal value of largest size, in 10²¹ V/m², and η its asymmetry. C_Q is the size of eQVzz/h, for ⁹³Nb, which has spin 9/2 and Q = −320 mb (Stone, IAEA, INDC(NDS)-0833, 2021). A site's number counts its element's sites in the structure's order. None is given as a value, since a gradient at Nb didn't settle.", "The gradient at Nb didn't settle, since its Vzz of about −0.46 changes by 0.17 on a coarser mesh of k-points.", "Vzz at other sites: Ta1 +0.20, Ta2 −0.01, Mo1 −0.11, Mo2 −0.01, Mo3 +0.23. Vzz at Ta and Mo is unsure, since it changes much with the k-points.", "At another element's site that isn't called unsure, a coarser mesh of k-points may change the gradient by up to a quarter, or by 0.04 × 10²¹ V/m² where it is small."]}, "run_times": {"this_property": ["r²SCAN single point with electric field gradients, 2 runs (10 atoms): 9 s (1,176 k-points) and 13 s (2,400 k-points) on 16 vCPUs (AMD EPYC)."]}}